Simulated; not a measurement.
{"formula": "Bi4SiSe7", "space_group": "P-3m1", "property": "relaxed structure and formation energy", "method": {"name": "r²SCAN+rVV10", "program": "dft", "known_error": "On layered crystals in our tests, it missed measured formation enthalpies by 0.08 eV per atom and volumes by 1.9% on average. Its competing phases and elements may have used one too. Put on one zero, their energies agreed within 0.13 meV per atom in nine of ten, but about one magnetic run in fifty ended in another state."}, "notes": ["The values with spin–orbit coupling rest on a further run, with no atom moved. All the others leave it out. In our tests on four compounds of Pb, formation energies lay 0.12 eV per atom below measured enthalpies on average without the coupling, and 0.03 below with it.", "The hull is built from a list of measured and predicted phases of these elements, in the same method. Most of those were relaxed by a learned potential and then loosely by DFT, which in a few left the potential's cell as it was.", "Without spin–orbit coupling, which lowers free atoms of Tl, Pb, Bi and Po, the cohesive energy is too high.", "A label such as Bi1 counts that element's sites, in the structure's order.", "The formation energy is relative to rhombohedral Bi, diamond Si and trigonal Se.", "Our list of phases has no other structure of this formula, so none was compared.", "Its two gaps alone don't show whether spin–orbit coupling has inverted the bands.", "Without spin–orbit coupling, the gap in r²SCAN+rVV10 of a compound of Pb, Bi or Po can be far wider than the real one, as it is in PbTe and Bi₂Te₃.", "With spin–orbit coupling a gap in r²SCAN+rVV10 is usually too narrow, unless the bands are inverted, so it needn't be nearer the real one than the gap without."], "caution": "Some of these results are doubtful; see the notes after them.", "structure": {"cell": {"a": 4.093, "c": 22.798}, "sites": [["Bi", "2d", "1/3", "2/3", 0.152], ["Bi", "2d", "1/3", "2/3", 0.4143], ["Si", "1a", 0, 0, 0], ["Se", "1b", 0, 0, 0.5], ["Se", "2c", 0, 0, 0.2214], ["Se", "2d", "1/3", "2/3", 0.655], ["Se", "2d", "1/3", "2/3", 0.9355]], "relaxed_in": "r²SCAN+rVV10", "before_relaxation": {"source": "a calculated one from the Alexandria database", "space_group": "P-3m1", "cell": {"a": 4.134, "c": 24.128}, "sites": [["Bi", "2d", "1/3", "2/3", 0.1445], ["Bi", "2d", "1/3", "2/3", 0.4184], ["Si", "1a", 0, 0, 0], ["Se", "1b", 0, 0, 0.5], ["Se", "2c", 0, 0, 0.2106], ["Se", "2d", "1/3", "2/3", 0.6477], ["Se", "2d", "1/3", "2/3", 0.9388]]}}, "values": {"formation_energy_eV_per_atom": -0.331, "energy_above_hull_meV_per_atom": 112, "cohesive_energy_eV_per_atom": 3.16, "band_gap_eV": 0.59, "gap_is_direct": true, "least_direct_gap_eV": 0.59, "density_g_per_cm3": 7.11, "volume_Å3_per_atom": 27.56, "magnetic_order": "none", "formation_energy_with_spin_orbit_eV_per_atom": -0.249, "band_gap_with_spin_orbit_eV": 0.1, "least_direct_gap_with_spin_orbit_eV": 0.1, "dimensions_of_bonding": 2, "is_polar": false, "nearest_neighbours_Å": {"Si–Se": 2.78, "Bi–Se": 2.84}, "neighbours": {"Bi1 and Bi2": "6 Se at 2.84 to 3.09 Å [BiSe₆ octahedron, angles 83 to 92°]", "Si": "6 Se at 2.78 Å [SiSe₆ octahedron, angles 85 to 95°]", "Se1": "6 Bi at 3.07 Å", "Se2 and Se3": "3 Bi at 2.84 Å", "Se4": "3 Si at 2.78 Å and 3 Bi at 3.09 Å"}, "lowest_mixture_of_other_formulas": [{"formula": "Bi2Se3", "space_group": "R-3m", "share_of_atoms": 0.556, "formation_energy_eV_per_atom": -0.439, "structure_is_from": "the Materials Project"}, {"formula": "BiSiSe3", "space_group": "R-3", "share_of_atoms": 0.417, "formation_energy_eV_per_atom": -0.477, "structure_is_by_analogy": true}, {"formula": "Bi", "share_of_atoms": 0.028}], "energy_above_that_mixture_meV_per_atom": 112}, "notes_on_the_results": {"notes": ["DFT reaches this structure both by itself and after a learned potential has taken the relaxation's first steps. Its relaxation looked for no distortion of lower symmetry, except any that an order of spins or orbitals brings. A separate calculation of its harmonic phonons, in the same method, gave an imaginary mode. That may mean that the crystal would distort at 0 K. These values are for the structure as given.", "With a gap as narrow as this crystal's, r²SCAN+rVV10 can put the wrong valley lowest, as it does in Ge.", "Through its 6 Se, Bi1 shares edges with 6 Bi and 3 Si, and corners with 3 Si. Through its 6 Se, Bi2 shares edges with 9 Bi, and corners with 3 Bi (Bi–Se–Bi 180°). Through its 6 Se, Si shares edges with 6 Bi and 6 Si, and corners with 6 Bi.", "The strongest bonds, judged by their lengths, form layers, and the shortest contact between those is Se–Se at 3.68 Å.", "No moments survive from a start with parallel spins.", "The band gap is direct, at A. The valence bands are as high at a point near k = (0.29, 0, 0.23), to within 0.01 eV. Here k is in the reciprocal axes of the conventional cell."]}, "run_times": {"relaxation_and_ground_state": ["The learned potential PET-MAD, first guess at the structure, which DFT may not use (12 atoms): 10 s on 4 vCPUs (Intel Xeon).", "r²SCAN+rVV10 single point, 3 runs (12 atoms, 36 k-points): from 7 s to 21 s (spin-polarised) on 4 vCPUs, summing to 48 s.", "r²SCAN+rVV10 relaxation, 2 runs (12 atoms): 9 s (144 k-points, 4 steps) and 11 s (98 k-points, 7 steps) on 16 vCPUs (AMD EPYC).", "r²SCAN+rVV10 relaxation (12 atoms, 36 k-points, 6 steps): 16 s on 4 vCPUs (AMD EPYC).", "r²SCAN+rVV10 single point with band energies, 2 runs (12 atoms, 144 k-points): 7 s (bands at 20 k-points) and 11 s (bands at 72 k-points) on 16 vCPUs (AMD EPYC).", "r²SCAN+rVV10 single point with band energies (12 atoms, 144 k-points, bands at 12 k-points): 14 s on 4 vCPUs (AMD EPYC).", "r²SCAN+rVV10+SOC single point with band energies, 2 runs (12 atoms, 36 k-points): 13 s (bands at 9 k-points) and 21 s (with a search for the band edges over many further k-points) on 16 vCPUs (AMD EPYC).", "Together these used 25 vCPU-minutes."]}}